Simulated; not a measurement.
{"film": "amorphous ZnSnO₃", "guest": "Ga", "charge": "+3", "method": "Plane-wave PAW DFT in our DFT code, at Γ, in fixed periodic cells with one added atom of the guest. Many starts were proposed by a learned potential, and r²SCAN found every structure here, with a cutoff of 330 eV, coarse grids and a held total spin. Energies are single points at those structures, with a free spin and the program's search for lower electronic states, in r²SCAN, r²SCAN+rVV10 and PBEsol at 570 eV, and in HSE06 and DD-PBE0 at 510 eV. (The cutoffs are smooth, and the program's warnings quote their upper ends, 10% higher.) Another method may prefer another site, spin or path than r²SCAN's. DD-PBE0 is PBE0 with 1/ε∞ of exact exchange, here 0.24. A full shell with a wide gap was tested for a magnetic state only in r²SCAN. There is no spin–orbit coupling, and no thermal or zero-point term. A cell's highest filled and lowest empty Kohn–Sham levels are given where they lie at the guest, shifted for its images, which can put them outside the gap.", "cells": "The film is modelled by 6 periodic cells, with no surface, which were chosen from 8 for a low energy and a wide gap. First the learned potential PET-MAD-S 1.6 quenched them from the melt at a median rate of about 60 K/ps, with springs to keep hot anions from pairing. r²SCAN, in an earlier build of our DFT code, then aged each by keeping whichever of over 100 local disturbances lowered it, and r²SCAN+rVV10 relaxed it to zero stress. This record uses 2 of them.", "check_against_measurements": "This film and charge haven't been checked. In the method's main check, which it missed, singly charged ions' barriers in SiO₂ and As₂Se₃ were about a quarter too low. Six looser comparisons were from 56% too low to 31% too high, and four disputed or doubtful measurements were missed by factors of 2 to 9.", "known_errors": "Cells' barriers scatter by a median 21% of their mean. A missed chain leaves a barrier too high, and a missed site too low. Searched twice as hard from another seed, 11 barriers under 2.8 eV moved by a mean of 7% (37% at worst). Higher ones are usually too high: 11 moved by a mean of 12% (39% at worst), mostly downwards. The RPA, at r²SCAN's structures, differed from 113 full shells' barriers by a mean of 4%, and VASP's r²SCAN from 14 barriers by 1%. In cells four times as large, 9 barriers at charge +1 moved by a mean of 1.4%, and 3 other saddles weren't found again. Real films have rarer and deeper traps, and other defects, than a few small cells do.", "film_alone": {"atoms_in_a_cell": {"O": 63, "Sn": 21, "Zn": 21}, "density_g_per_cm3": 6.42, "r²SCAN_permittivity_at_Γ_as_a_median_of_three_cells": {"static": 15.03, "optical": 4.12}, "gap_at_Γ_eV": {"r²SCAN": 1.27, "r²SCAN+rVV10": 1.23, "PBEsol": 0.72, "HSE06": 2.41, "DD-PBE0": 3.04}}, "definitions": "A cell's barrier is the highest top on the lowest chain of hops found that takes the guest from its lowest site to a site at least 10 Å away, and counts from the lowest site. The search, in r²SCAN, pulled the guest from the low sites in many directions, ran elastic bands between some of them, converged the saddles that mattered, and relaxed to both sides of each. The other methods were run only at the first site and r²SCAN's one or two highest tops, so they can miss their own highest. It's that atom's own barrier, with no field and no other defect. The charge is the whole cell's, and the barrier has no correction for its images. The film's strain energy is that of its atoms as they stand, with the guest taken away, over the untouched film. Its lasting change compares the last site with the first, each emptied and relaxed. Two of the film's atoms count as bonded up to 0.33 Å over their covalent radii's sum, unless both are Si, Ge, B or P and they share two or more N, O or C neighbours. A bond is listed as broken or made only if their distance also changes by over 0.5 Å, and a metal's contacts with metals, Si or Ge aren't listed.", "this_charge's_mean_energy_over_the_stablest_at_mid-gap_eV": {"r²SCAN": 0.0, "HSE06": 0.0}, "mean_barrier_eV": {"r²SCAN": 2.56, "r²SCAN+rVV10": 2.59, "PBEsol": 2.4, "HSE06": 2.53, "DD-PBE0": 2.54}, "methods_spread_percent_of_r²SCAN's": 7, "methods_agree_on_the_cells'_order": true, "rates": {"about": "log₁₀ of the rate a second of such a move, from each method's mean barrier, with an assumed prefactor of 10¹³ a second, no field, and the film and the charge unchanged. An error of 0.2 eV is 1.5 powers of ten at 400 °C.", "100 °C": {"r²SCAN": -21.6, "r²SCAN+rVV10": -22.0, "PBEsol": -19.4, "HSE06": -21.2, "DD-PBE0": -21.3, "r²SCAN's_slowest_and_fastest_cells": [-23.8, -19.3]}, "400 °C": {"r²SCAN": -6.2, "r²SCAN+rVV10": -6.4, "PBEsol": -5.0, "HSE06": -5.9, "DD-PBE0": -6.0, "r²SCAN's_slowest_and_fastest_cells": [-7.4, -4.9]}}, "by_cell": {"cell 1": {"search": "32 paths that a learned potential proposed, 396 pulls and 14 bands met 263 sites and 110 converged saddles, in 20,204 force calls, of which the last 3,860 gained little or nothing. It had gone on from a lower site that was found after it first ended.", "barrier_eV": {"r²SCAN": 2.72, "r²SCAN+rVV10": 2.74, "PBEsol": 2.52, "HSE06": 2.76, "DD-PBE0": 2.76}, "r²SCAN": {"lowest_site": {"film's_bonds_changed": {"broken": {"Zn–O": 5}, "made": {"Zn–O": 5}}, "neighbours_Å": "O 1.84, O 1.89, O 1.89, O 1.90, O 2.30", "guest's_Bader_charge_e": 2.01, "cell's_moment_μB": 0, "film's_strain_energy_eV": 5.97, "atoms_within_3.6_Å_of_the_guest_xyz": "O -1.73 0.13 -0.60; O 0.86 1.50 -0.77; O 1.16 -0.40 1.44; O 0.77 -1.44 -0.98; O -1.31 -0.89 1.67; Zn -2.51 -1.56 0.29; O -1.07 2.06 2.02; Sn 0.20 -1.86 2.49; O 0.21 -0.29 -3.27; Sn -0.32 -2.08 -2.59; Zn 0.35 2.27 -2.43; O -1.79 -2.53 -1.32; Zn 2.20 -0.20 -2.65; Zn 2.03 -2.77 -0.35; Sn 2.70 2.16 -0.28; O 2.09 2.34 1.67"}, "highest_top": {"distance_from_the_lowest_site_Å": 6.7, "film's_bonds_changed_since_then": {"broken": {"Zn–O": 11}, "made": {"Zn–O": 11}}, "neighbours_Å": "O 1.79, O 1.79, O 1.81", "guest's_Bader_charge_e": 1.9, "cell's_moment_μB": 0, "film's_strain_energy_eV": 5.53, "atoms_within_3.6_Å_of_the_guest_xyz": "O -1.19 1.02 0.86; O 1.64 -0.67 0.27; O -1.23 -0.78 -1.08; O 1.40 0.55 -2.10; O 0.09 -0.74 2.58; Zn -0.41 0.05 -2.75; Zn -2.81 -0.18 0.51; Zn 0.08 1.30 2.56; O 0.12 2.82 -0.93; O -0.23 -2.96 0.33; Zn 1.71 -1.55 2.14; Sn 2.38 -1.22 -1.72; Sn -0.98 -2.74 -1.61; Sn 3.20 0.66 0.86; O 2.04 1.27 2.38; Sn -1.52 3.03 0.28; O 0.58 -1.74 -2.94"}, "hops": [{"top_eV": 2.44, "neighbours_at_the_top_Å": "O 1.86, O 1.88, O 1.95, O 1.97, O 2.06", "next_site_eV": 0.92, "neighbours_there_Å": "O 1.82, O 1.85, O 1.86, O 1.88", "guest_moves_Å": 0.4, "film's_largest_move_Å": 4.7, "lesser_sites_passed": 2}, {"top_eV": 2.38, "neighbours_at_the_top_Å": "O 1.77, O 1.83, O 1.91, O 2.18, O 2.45", "next_site_eV": 1.8, "neighbours_there_Å": "O 1.81, O 1.81, O 1.98, O 1.98, O 2.07", "guest_moves_Å": 3.3, "film's_largest_move_Å": 2.6, "lesser_sites_passed": 2}, {"top_eV": 2.43, "neighbours_at_the_top_Å": "O 1.79, O 1.81, O 1.84, O 2.11, O 2.35", "next_site_eV": 1.3, "neighbours_there_Å": "O 1.84, O 1.95, O 1.99, O 2.00, O 2.10, O 2.15", "guest_moves_Å": 2.2, "film's_largest_move_Å": 1.7, "lesser_sites_passed": 1}, {"top_eV": 2.63, "neighbours_at_the_top_Å": "O 1.80, O 1.87, O 1.91, O 1.99", "next_site_eV": 1.28, "neighbours_there_Å": "O 1.80, O 1.82, O 1.88, O 1.94", "guest_moves_Å": 2.7, "film's_largest_move_Å": 1.2, "lesser_sites_passed": 4}, {"top_eV": 2.72, "neighbours_at_the_top_Å": "O 1.79, O 1.79, O 1.81", "next_site_eV": 1.16, "neighbours_there_Å": "O 1.85, O 1.91, O 1.92, O 1.96, O 2.00", "guest_moves_Å": 4.6, "film's_largest_move_Å": 3.0, "lesser_sites_passed": 4}, {"top_eV": 2.64, "neighbours_at_the_top_Å": "O 1.78, O 1.81, O 1.87, O 2.21", "next_site_eV": 1.75, "neighbours_there_Å": "O 1.83, O 1.87, O 1.93, O 2.01, O 2.05", "guest_moves_Å": 4.6, "film's_largest_move_Å": 2.7, "lesser_sites_passed": 5}], "film's_bonds_changed_at_the_end": {"broken": {"Zn–O": 13}, "made": {"Zn–O": 14}}, "lasting_change_in_the_film_eV": -0.84}}, "cell 2": {"search": "11 paths that a learned potential proposed, 211 pulls and 9 bands met 177 sites and 48 converged saddles, in 10,203 force calls, of which the last 3,666 gained little or nothing.", "barrier_eV": {"r²SCAN": 2.39, "r²SCAN+rVV10": 2.44, "PBEsol": 2.29, "HSE06": 2.3, "DD-PBE0": 2.32}, "r²SCAN": {"lowest_site": {"film's_bonds_changed": {"broken": {"Zn–O": 7}, "made": {"Zn–O": 5, "Sn–O": 1}}, "neighbours_Å": "O 1.88, O 1.89, O 1.90, O 1.91, O 2.08", "guest's_Bader_charge_e": 1.95, "cell's_moment_μB": 0, "film's_strain_energy_eV": 5.03, "atoms_within_3.6_Å_of_the_guest_xyz": "O -0.70 -1.07 -1.37; O 1.81 -0.36 -0.40; O 0.32 -0.91 1.64; O 0.16 1.90 -0.10; O -1.93 0.57 0.54; Zn 2.27 -0.01 1.49; Zn -2.65 -1.09 -0.07; Zn 0.89 -2.20 -1.75; O 0.53 1.19 -2.67; Sn -1.87 2.29 -0.57; Zn 2.38 0.91 -1.69; Zn 0.02 -2.93 1.31; Sn 0.37 2.82 1.75; O -2.31 1.06 -2.20; Sn -0.99 -0.06 -3.23; O -1.91 -2.60 1.06; O -0.38 1.46 3.12; Sn -0.56 -0.48 3.44"}, "highest_top": {"distance_from_the_lowest_site_Å": 4.3, "film's_bonds_changed_since_then": {"broken": {"Zn–O": 13, "Sn–O": 6}, "made": {"Sn–O": 1, "Zn–O": 13}}, "neighbours_Å": "O 1.75, O 1.84, O 1.91, O 2.10", "guest's_Bader_charge_e": 1.92, "cell's_moment_μB": 0, "film's_strain_energy_eV": 5.66, "atoms_within_3.6_Å_of_the_guest_xyz": "O -1.58 -0.61 0.45; O 0.75 1.10 -1.27; O 1.73 -0.67 0.43; O 0.04 1.19 1.73; O -0.15 -1.66 -1.95; O 0.07 -2.82 0.70; Sn 1.89 0.42 2.21; Sn -2.72 -0.40 -1.18; Zn -1.20 -2.00 1.92; Sn 2.80 0.56 -0.99; O -1.63 0.49 -2.52; Sn 0.32 -0.12 -3.15; O 2.55 1.86 0.71; Zn 1.32 2.90 -0.60; Sn 2.04 -2.65 1.14; Zn -1.26 0.75 3.26"}, "hops": [{"top_eV": 2.39, "neighbours_at_the_top_Å": "O 1.79, O 1.84, O 1.86, O 2.11, O 2.33", "next_site_eV": 0.95, "neighbours_there_Å": "O 1.79, O 1.83, O 1.92, O 1.93, O 2.09", "guest_moves_Å": 3.5, "film's_largest_move_Å": 2.1, "lesser_sites_passed": 5}, {"top_eV": 2.39, "neighbours_at_the_top_Å": "O 1.75, O 1.84, O 1.91, O 2.10", "next_site_eV": 0.06, "neighbours_there_Å": "O 1.85, O 1.89, O 1.90, O 1.93, O 2.00", "guest_moves_Å": 3.2, "film's_largest_move_Å": 3.5, "lesser_sites_passed": 4}, {"top_eV": 2.35, "neighbours_at_the_top_Å": "O 1.84, O 1.89, O 1.91, O 2.05, O 2.13", "next_site_eV": 0.67, "neighbours_there_Å": "O 1.79, O 1.88, O 1.89, O 1.93", "guest_moves_Å": 3.1, "film's_largest_move_Å": 3.4, "lesser_sites_passed": 5}, {"top_eV": 2.31, "neighbours_at_the_top_Å": "O 1.73, O 1.74, O 1.91", "next_site_eV": 0.84, "neighbours_there_Å": "O 1.82, O 1.87, O 1.95, O 2.00, O 2.06", "guest_moves_Å": 2.5, "film's_largest_move_Å": 2.0, "lesser_sites_passed": 2}, {"top_eV": 2.32, "neighbours_at_the_top_Å": "O 1.86, O 1.94, O 1.96, O 1.99, O 2.15", "next_site_eV": 0.49, "neighbours_there_Å": "O 1.84, O 1.86, O 1.89, O 1.95, O 2.40", "guest_moves_Å": 4.0, "film's_largest_move_Å": 2.3, "lesser_sites_passed": 6}, {"top_eV": 2.29, "neighbours_at_the_top_Å": "O 1.79, O 1.83, O 1.88, O 2.31", "next_site_eV": 1.41, "neighbours_there_Å": "O 1.78, O 1.82, O 1.85, O 1.94", "guest_moves_Å": 3.1, "film's_largest_move_Å": 2.4, "lesser_sites_passed": 3}], "film's_bonds_changed_at_the_end": {"broken": {"Zn–O": 8, "Sn–O": 2}, "made": {"Zn–O": 9}}, "lasting_change_in_the_film_eV": -0.34}}}, "run_times": ["further relaxations at one charge, in r²SCAN at the searches' cutoff, in our DFT code, 2 runs (106 atoms): 74 to 86 s each on one H100.", "a stretch of the search for hops, in r²SCAN at the searches' cutoff, in our DFT code, 6 runs (106 atoms): 364 to 512 s each on one H100.", "searches for saddles and their ends with a learned potential, and not DFT, 6 runs (106 atoms): 287 to 632 s each on one shared H100.", "saddles from proposed paths, in r²SCAN at the searches' cutoff, in our DFT code, 3 runs (106 atoms): 221 to 271 s each on one H100.", "relaxations of the film with the guest taken out, in r²SCAN at the searches' cutoff, in our DFT code, 3 runs (105 atoms): 574 to 676 s each on 4 vCPUs (AMD EPYC 9755).", "single points in r²SCAN, with the search for lower states, in our DFT code, 9 runs (105 to 106 atoms): 55 to 1,068 s each on 8 vCPUs (AMD EPYC 9755).", "single points in r²SCAN, then r²SCAN+rVV10, then PBEsol, with the search for lower states, in our DFT code, 6 runs (106 atoms): 142 to 249 s each on 8 vCPUs (AMD EPYC 9755).", "single points in HSE06, then DD-PBE0, with the search for lower states, in our DFT code, 6 runs (106 atoms): 27 to 37 s each on one H100."]}